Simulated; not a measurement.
{"formula": "BaMgSn", "space_group": "P4/nmm", "property": "optical response and colour of a metal", "method": {"name": "r²SCAN", "program": "dft", "known_error": "In our tests on 21 metals, its reflectance near 633 nm missed the measured one by 4 percentage points in the median, but by 19 to 28 in copper, TiN and AuAl₂, and in an earlier test by 38 in VN."}, "notes": ["The spectrum is that of independent particles, without local fields or spin–orbit coupling. The free electrons' damping isn't calculated, but taken as 0.1 eV. The transitions between bands are smeared by 0.1 eV, and their lifetimes, which would smooth peaks and dips, are left out.", "A reflectance is a flat surface's at normal incidence, and the colour is that of its mirror reflection in daylight. They and ε are means over polarisations. The film is free-standing and has that mean ε, and the sunlight is AM1.5G. The sphere is far smaller than the wavelength, and a value for a range is a mean over photon energy. The dip is the lowest clear local minimum from 390 to 750 nm, and its place is only rough."], "caution": "Some of these results are doubtful; see the notes after them.", "structure": {"origin_choice": 2, "cell": {"a": 4.938, "c": 8.185}, "sites": [["Ba", "2c", 0.25, 0.25, 0.3315], ["Mg", "2a", 0.75, 0.25, 0], ["Sn", "2c", 0.25, 0.25, 0.789]], "relaxed_in": "r²SCAN", "starting_structure": "a calculated one from the Alexandria database"}, "values": {"unscreened_plasma_energy_of_free_electrons_eV": null, "polarisation_of_plasmon_and_onset": "none, as they are those of the mean ε", "lowest_plasmon_eV": null, "interband_onset_eV": null, "reflectance_percent": {"450 nm": 46, "550 nm": 51, "633 nm": 53, "650 nm": 52}, "permittivity_at_633_nm": {"ε1": 15, "ε2": 25}, "dip_in_reflectance": {"wavelength_nm": 430, "reflectance_percent": 44}, "interband_ε2": {"0.5 eV": 7.3, "0.75 eV": 4.4, "1 eV": 4.7, "1.25 eV": 5.3, "1.5 eV": 8.0, "2 eV": 25, "3 eV": 18, "5 eV": 4.5}, "colour_CIELAB": {"L*": 77, "a*": 0, "b*": 5, "C*": 5}, "sunlight_absorbed_by_an_opaque_piece_percent": 55, "daylight_through_a_10_nm_film_percent": 21, "width_of_hyperbolic_range_eV": 0.0, "absorption_of_a_small_sphere_in_water_um2_per_um3": {"400 to 700 nm": 12, "700 to 1350 nm": 1.9}, "mean_interband_ε2_from_800_to_2500_nm": 5.3}, "ground_state": {"method": "r²SCAN", "program": "dft", "energy_above_hull_meV_per_atom": 0, "magnetic_order": "none"}, "notes_on_the_results": {"notes": ["In this method it is a semimetal, whose few free carriers depend on how the Fermi level is smeared. Their plasma energy comes out about 1.2 eV (1.4 across c and 0.7 along c), which is too rough to count as a value, and the plasmon gets none either.", "Up to 8 eV, the mean ε₂ of the transitions between bands has local peaks of 25 at 2.0 eV and 20 at 3.2 eV. It is already over 1 at 0.3 eV, the lowest energy that is looked at, so no onset is given.", "Between 0.5 and 5 eV, a small sphere of it in water absorbs with its most prominent peak at 2.80 eV, where its cross-section for each volume is 17 μm² per μm³ and ε is 3.6 + 14i for the polarisation that absorbs most. By 5 eV that cross-section has risen further, to 117. The sphere's plasmon needs ε₁ near −3.5 and a small ε₂.", "From 3.11 eV to 3.18 eV, ε₁ is negative for one polarisation and positive for another. But to count as hyperbolic it has to be larger in size than ε₂ in both, and no such range is 0.05 eV wide. Within that stretch it comes nearest at 3.14 eV, where ε is 1.6 + 19i across c and −2.0 + 23i along c.", "The remaining notes are on the crystal's structure and ground state.", "Learned potentials relaxed some other structures of this formula and put them higher, and DFT didn't calculate them, so one may still be lower."]}, "run_times": {"this_property": ["r²SCAN single point with independent-particle optics (6 atoms, 294 k-points, 64 empty bands): 5.3 min on 4 vCPUs (AMD EPYC)."]}}